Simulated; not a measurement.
{"formula": "Mg5HfRh6", "space_group": "Cmmm", "property": "plasma frequency and Fermi velocity", "method": {"name": "r²SCAN", "program": "The DFT code and BoltzTraP2 26.3.1", "known_error": "In our tests on 28 metals, its plasma frequencies missed the measured ones by 13% in the median and were mostly too high, most of all in the magnets Fe and FeSn, at 1.7 and 2.6 times the measured."}, "notes": ["BoltzTraP2 interpolated the bands from 204 irreducible k-points. The sums over the Fermi surface are at 300 K, without spin–orbit coupling. The plasma frequency is Drude's, unscreened. All electrons are taken to have one mean free path λ, which isn't calculated. Correlations that make electrons heavier are left out."], "values": {"plasma_frequency_eV": 5.22, "rms_fermi_velocity_1e5_m_per_s": 6.41, "resistivity_times_mean_free_path_1e-16_ohm_m2": 12.0, "lowest_plasma_frequency_eV": 4.95, "highest_plasma_frequency_eV": 5.55, "resistivity_times_mean_free_path_along_best_axis_1e-16_ohm_m2": 11.0, "resistivity_times_mean_free_path_along_worst_axis_1e-16_ohm_m2": 13.3}, "structure": {"cell": {"a": 4.41, "b": 13.173, "c": 6.245}, "sites": [["Mg", "2a", 0, 0, 0], ["Mg", "4i", 0, 0.3333, 0], ["Mg", "4j", 0, 0.33, 0.5], ["Hf", "2d", 0, 0, 0.5], ["Rh", "4l", 0, 0.5, 0.2504], ["Rh", "8n", 0, 0.1654, 0.25]], "relaxed_in": "r²SCAN", "starting_structure": "a calculated one from the Alexandria database"}, "ground_state": {"method": "r²SCAN", "program": "dft", "energy_above_hull_meV_per_atom": 0, "magnetic_order": "none"}, "notes_on_the_results": {"notes": ["The plasma frequency is 5.55 eV along a, 5.15 along c and 4.95 along b, with a root mean square of 5.22. On their own k-mesh, these sums have 0.38 states per eV and atom at the Fermi level.", "The resistivity times λ is 11.0 × 10⁻¹⁶ Ω m² along a, 12.0 along c and 13.3 along b, with a harmonic mean of 12.0."]}, "run_times": {"this_property": ["r²SCAN single point with band energies, 3 runs (12 atoms, 270 k-points): from 10 s (bands at 88 k-points) to 24 s (bands at 320 k-points) on 16 vCPUs (AMD EPYC), summing to 47 s.", "BoltzTraP2, band interpolation and Boltzmann transport, 2 runs (12 atoms, 6 bands): 6 s (204 irreducible k-points) and 7 s (88 irreducible k-points) on 4 vCPUs (AMD EPYC).", "Together these used 13 vCPU-minutes."]}}